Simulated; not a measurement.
{"step": "H in the O vacancy → the vacancy + H on a nearby anion, in a cell of charge +1", "site": "a vacancy of O", "place": "0.3 Å into the amorphous HfO₂ from interface 1, the upper (001) face of Si under HfO₂", "stack": "HfO₂ on Si(001)", "series": ["the reactions of one O vacancy (at O105, a vacancy of O) in a stack of HfO₂ on Si(001), by the reagent", "the step H in the O vacancy → the vacancy + H on a nearby anion, in a cell of charge +1, at the O vacancy of amorphous HfO₂ in a stack of HfO₂ on Si(001), by its depth at interface 1, the upper (001) face of Si under HfO₂"], "model": "The clean cell has 237 atoms and is 10.9 × 10.9 Å in the plane. It repeats 17 Å of Si and 14 Å of amorphous HfO₂, with no vacuum. The cell is a periodic stack of 17 Å of Si(001), at its own r²SCAN lattice in the plane, and 14 Å of amorphous HfO₂, of about 10.0 g/cm³. The channel's two faces have 24 Si–O and 4 Si–H bonds, and 2 Si–Si between their own atoms. The film has just enough oxygen to close every shell. The learned potentials NEP89 and PET-MAD melted the film and cooled it over about 160 ps, with restraints that kept the faces' chosen bonds, the layers and a small dipole, and kept it from crystallising. It was chosen from several such quenches for a clean gap and a weak field in the channel, in r²SCAN. r²SCAN made and undid 24 defects in it, to let it settle, and relaxed its atoms and its period. A real interface has many local structures, and this is only one model.", "method": "Plane-wave PAW DFT in our DFT code, with waves that fade out about a cutoff of 510 eV and end at 561, the one k-point (¼, ¼, ¼) and 0.01 eV of Gaussian smearing. A model of springs sketched routes for this step, with its possible partners and the sides from which they meet. A learned potential followed those, and proposed 4 routes. The meta-GGA r²SCAN took a single point at each one's top, and relaxed the ends of each, with all atoms free in a fixed lattice. It ran a climbing-image nudged elastic band of five inner images on 1 of them. The screened hybrid HSE06 then relaxed that route's ends and band again. The values in the double range-separated hybrid HISS are single points on HSE06's structures. A charge's periodic images are removed by this study's own solution of Komsa and Pasquarello's model for layered dielectrics. A band edge is the bulk's in the same functional, lined up by the potential in its layer. Every functional's start, top and end were solved with a search for lower electronic states. This is one step at one site of one model, and another mechanism can be lower. The energies have no vibrations, tunnelling or temperature.", "known_errors": "Against 10 measured activation energies of H₂'s reaction with dangling bonds and of the H's loss, with zero-point terms, HSE06 was 0.35 eV off on average (16% of their size). That missed our marks, but beat predicting no change between like cases. The others' mean misses were: HISS 0.36 eV (17%), r²SCAN 0.39 eV (18%). At the Si and Ge of a channel, its barriers counted from H₂ in the gas were on average 0.33 eV too low (21%), and its energies to free an H atom 0.48 eV too high (18%). Some of the measured barriers count from H₂ dissolved in the oxide, which could move that first error by 0.1 eV (6%) either way. Those are all in Si, SiGe, SiC or SiO₂, and no other material's, passivant's or step's energy was checked. In 162 cases drawn at random, a wider search from another seed found a top over 0.1 eV lower in r²SCAN for 11, by up to 1.05 eV (65% of its barrier). In 124 cases, VASP's r²SCAN barrier on the same structures differed by 0.01 eV on average (0.9%).", "conventions": "The reaction energy is the end's less the start's. Each is this route's own local minimum, with the reactants or the products side by side, and their lowest form can lie well under it. Atoms keep their numbers in the clean stack, but for added ones and the site's own H, which follow those, and z runs across the layers. Each near atom is given in one periodic image, so a bond may cross the cell's edge. An IAO charge is an atom's charge in our DFT code's intrinsic atomic orbitals. This thin cell's gap is wider than the bulk's, so it can hold a carrier on atoms that it would leave in a thick layer.", "bonds_in_HSE06": {"broken": ["Si98–H238", "Si103–O115", "Hf166–O177"], "formed": ["O177–H238"]}, "barrier_eV": {"HSE06": 2.06, "HISS": 2.3, "r²SCAN": 1.96}, "reverse_barrier_eV": {"HSE06": 2.2, "HISS": 2.39, "r²SCAN": 2.02}, "reaction_energy_eV": {"HSE06": -0.14, "HISS": -0.09, "r²SCAN": -0.06}, "agreement_of_the_functionals": {"spread_of_the_barrier": "0.34 eV, or 17% of HSE06's barrier", "all_give_the_reaction_energy_one_sign": true}, "paths": {"HSE06": {"distance_along_it_angstrom": [0.0, 1.01, 1.95, 3.14, 4.01, 4.7, 5.62], "uncorrected_energy_eV": [0.0, 0.58, 0.72, 2.06, 0.54, 0.14, -0.1], "lengths_angstrom": {"Si98–H238": [1.51, 1.56, 1.64, 2.06, 2.73, 3.22, 3.86], "Si103–O115": [1.76, 2.47, 2.91, 3.15, 3.26, 3.31, 3.32], "Hf138–H238": [3.3, 3.45, 3.21, 2.57, 2.51, 2.72, 2.79], "Hf166–O177": [2.25, 2.78, 3.19, 3.55, 3.42, 3.3, 3.22], "O177–H238": [3.71, 3.6, 2.98, 1.53, 0.97, 0.96, 0.96]}}, "r²SCAN": {"distance_along_it_angstrom": [0.0, 1.09, 2.1, 3.36, 4.17, 5.09, 5.8], "uncorrected_energy_eV": [0.0, 0.55, 0.63, 1.97, 0.65, 0.13, -0.02], "lengths_angstrom": {"Si98–H238": [1.51, 1.62, 1.65, 2.11, 2.72, 3.36, 3.87], "Si103–O115": [1.76, 2.77, 2.9, 3.14, 3.25, 3.29, 3.3], "Hf138–H238": [3.25, 3.43, 3.25, 2.56, 2.52, 2.74, 2.8], "Hf166–O177": [2.26, 2.4, 3.16, 3.51, 3.41, 3.25, 3.2], "O177–H238": [3.65, 3.73, 3.05, 1.53, 0.98, 0.96, 0.97]}}}, "hydrogen's_vibrations_in_r²SCAN": {"moving_atoms_with_all_others_held": ["H238"], "harmonic_modes_per_cm": {"start": [618, 788, 2020], "top": ["1254i", 871, 1195], "end": [556, 795, 3612]}, "zero_point_energy_to_add_eV": {"barrier": {"H": -0.084, "D": -0.06}, "reverse_barrier": {"H": -0.18, "D": -0.127}, "reaction_energy": {"H": 0.095, "D": 0.067}}}, "rates": {"about": "Estimates as (kT/h) exp(−barrier/kT), with any zero-point term above, and with no entropy or tunnelling. They are for atoms that already lie as at that end, so the supply of a reactant isn't in them. A barrier under 0.15 eV has none, nor has a path with no top between its ends, or an end that is held or that lies over a dip. The isotope ratio is from the harmonic partition functions of the modes above. An error of 0.1 eV is a factor of 18 at 125 °C, and of 6 at 400 °C.", "forward at 125 °C": {"log10_per_second": {"HSE06": -12.1, "HISS": -15.1, "r²SCAN": -10.8}, "spread_in_decades": 4.3, "rate_over_that_with_D_for_every_moving_H": 2.3}, "forward at 400 °C": {"log10_per_second": {"HSE06": -1.6, "HISS": -3.4, "r²SCAN": -0.9}, "spread_in_decades": 2.5, "rate_over_that_with_D_for_every_moving_H": 1.8}, "reverse at 125 °C": {"log10_per_second": {"HSE06": -12.7, "HISS": -15.1, "r²SCAN": -10.4}, "spread_in_decades": 4.7, "rate_over_that_with_D_for_every_moving_H": 5.2}, "reverse at 400 °C": {"log10_per_second": {"HSE06": -2.0, "HISS": -3.4, "r²SCAN": -0.6}, "spread_in_decades": 2.8, "rate_over_that_with_D_for_every_moving_H": 2.8}}, "electrons_in_HSE06": {"gap of Si, eV": 1.13, "start": {"iao_charges": {"H238": -0.16, "Si98": 0.66, "Si103": 0.96, "Hf138": 1.52, "O177": -0.8}}, "top": {"iao_charges": {"H238": 0.1, "Si98": 0.6, "Si103": 0.67, "Hf138": 1.5, "O177": -0.8}, "localised orbitals over the valence edge of Si": [{"eV": 1.35, "spin": "both", "filling": 0.0, "largest_shares": {"Si98": 0.14, "Si89": 0.07, "H238": 0.06, "Si103": 0.05}}]}, "end": {"iao_charges": {"H238": 0.38, "Si98": 0.46, "Si103": 0.57, "Hf138": 1.54, "O177": -0.76}}}, "ends_in_HSE06": {"start": [{"atom": "H238", "bonds_angstrom": {"Si98": 1.509}}, {"atom": "Si98", "bonds_angstrom": {"H238": 1.509, "O109": 1.653, "Si90": 2.347, "Si89": 2.369}, "bond_angles_degrees": [103.7, 103.8, 104.5, 109.6, 114.0, 119.4]}, {"atom": "Si103", "bonds_angstrom": {"O114": 1.639, "O115": 1.761, "Si93": 2.43, "Si92": 2.453}, "bond_angles_degrees": [89.9, 102.5, 102.8, 118.7, 120.9, 121.3]}, {"atom": "Hf138", "bonds_angstrom": {"O200": 2.01, "O144": 2.028, "O177": 2.048, "O226": 2.161, "O214": 2.247, "O189": 2.315, "O109": 2.597}}, {"atom": "O177", "bonds_angstrom": {"Hf138": 2.048, "Hf163": 2.163, "Hf166": 2.253}, "bond_angles_degrees": [98.6, 108.3, 135.9]}], "end": [{"atom": "H238", "bonds_angstrom": {"O177": 0.962}}, {"atom": "Si98", "bonds_angstrom": {"O109": 1.701, "Si90": 2.407, "Si89": 2.426}, "bond_angles_degrees": [102.6, 107.2, 115.9]}, {"atom": "Si103", "bonds_angstrom": {"O114": 1.663, "Si92": 2.408, "Si93": 2.413}, "bond_angles_degrees": [102.3, 113.5, 118.3]}, {"atom": "Hf138", "bonds_angstrom": {"O200": 2.026, "O144": 2.029, "O177": 2.13, "O214": 2.2, "O226": 2.214, "O189": 2.247, "O109": 2.346}}, {"atom": "O177", "bonds_angstrom": {"H238": 0.962, "Hf138": 2.13, "Hf163": 2.184}, "bond_angles_degrees": [108.9, 124.9, 125.6]}]}, "near_atoms_in_HSE06_angstrom": {"start": {"H238": [-0.87, 0.24, -0.85], "O177": [1.16, -0.71, 2.11], "Si103": [1.06, 2.24, -1.0], "Si98": [-1.93, -0.79, -1.13], "O114": [0.94, 2.1, 0.63], "O109": [-2.38, -1.31, 0.38], "Hf138": [-0.86, -0.57, 2.36], "Si93": [1.9, 0.4, -2.35], "O107": [1.81, -2.55, -0.67], "Hf163": [2.04, 1.21, 2.55], "O214": [0.03, 1.33, 3.14], "Si90": [-0.84, -2.42, -2.42], "O226": [-0.47, -2.67, 2.01], "Si102": [2.9, -1.39, -1.16], "O144": [-2.3, 0.84, 2.57], "H113": [3.59, -0.9, 0.05], "Si92": [-0.81, 3.08, -2.35], "Si89": [-3.5, 0.37, -2.47], "O199": [3.71, 0.03, 2.72], "O189": [-2.71, -1.75, 3.12], "O200": [-0.75, -0.86, 4.34], "O115": [2.07, 3.67, -0.8], "Hf166": [1.44, -2.83, 2.83], "O139": [3.27, -2.85, 1.93], "O219": [2.52, -1.82, 4.25], "Hf171": [-3.15, 0.09, 4.36]}, "top, those over 0.1 Å from the start": {"H238": [0.0, 0.0, 0.0], "O177": [0.83, -0.22, 1.26], "Si103": [0.37, 1.54, -0.93], "Si98": [-1.67, -0.67, -1.01], "O114": [0.8, 2.25, 0.48], "O109": [-2.19, -1.23, 0.47], "O107": [1.92, -2.62, -0.65], "Hf163": [1.96, 1.32, 2.38], "Si90": [-0.75, -2.4, -2.36], "O226": [-0.25, -2.71, 2.12], "Si92": [-0.89, 2.99, -2.39], "Si89": [-3.38, 0.39, -2.39], "O199": [3.6, 0.06, 2.55], "O200": [-0.6, -0.94, 4.35], "O115": [2.29, 4.0, -0.56], "Hf166": [1.59, -3.27, 2.92], "O219": [2.43, -1.83, 4.13]}, "end, those over 0.1 Å from the start": {"H238": [1.58, -1.05, 1.02], "O177": [1.13, -0.41, 1.58], "Si103": [0.16, 1.43, -0.92], "Si98": [-1.66, -0.51, -1.02], "O114": [0.73, 2.12, 0.48], "O109": [-2.14, -1.16, 0.48], "Si93": [1.75, 0.34, -2.38], "Hf163": [2.08, 1.34, 2.49], "O214": [0.07, 1.25, 3.11], "Si90": [-0.82, -2.34, -2.35], "O226": [-0.21, -2.71, 2.09], "H113": [3.6, -0.84, -0.07], "Si92": [-0.9, 3.0, -2.4], "O199": [3.7, 0.07, 2.61], "O200": [-0.62, -0.93, 4.34], "O115": [2.29, 3.95, -0.56], "Hf166": [1.62, -3.28, 2.95], "O219": [2.48, -1.85, 4.16]}}, "run_times": ["r²SCAN relaxation in our DFT code (237 atoms): 120 s on 16 vCPUs (AMD EPYC).", "r²SCAN single point with a search for lower states in our DFT code, 4 runs (237 atoms): 243 to 799 s each on 16 vCPUs (AMD EPYC, Intel Xeon).", "sketches of the reaction's routes from a model of springs: 3 s on 2 vCPUs (Intel Xeon).", "searches for saddles and their ends with a learned potential, and not DFT (237 atoms): 45 s on one shared H100.", "r²SCAN single point in our DFT code, 4 runs (237 atoms): 69 to 126 s each on 16 vCPUs (AMD EPYC, Intel Xeon).", "r²SCAN relaxation of a reaction's end in our DFT code, 8 runs (237 atoms): 115 to 259 s each on 16 vCPUs (AMD EPYC, Intel Xeon).", "r²SCAN elastic band in our DFT code (237 atoms): 960 s on 16 vCPUs (AMD EPYC).", "HSE06 relaxation in our DFT code (237 atoms): 712 s on 16 vCPUs (AMD EPYC).", "HSE06 single point with a search for lower states in our DFT code, 4 runs (237 atoms): 1,194 to 3,450 s each on 32 vCPUs (AMD EPYC, AMD EPYC 9755, Intel Xeon).", "HSE06 relaxation of a reaction's end in our DFT code, 2 runs (237 atoms): 1,260 to 1,300 s each on 16 vCPUs (Intel Xeon).", "HSE06 elastic band in our DFT code (237 atoms): 7,063 s on 32 vCPUs (AMD EPYC 9755).", "HISS single point with a search for lower states in our DFT code, 4 runs (237 atoms): 1,365 to 3,728 s each on 32 vCPUs (AMD EPYC, Intel Xeon).", "r²SCAN displacements of hydrogen in our DFT code, 3 runs (237 atoms): 394 to 583 s each on 16 vCPUs (AMD EPYC 9755, Intel Xeon, Intel Xeon 6975P-C)."]}